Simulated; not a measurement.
{"material": "amorphous SiO₂/largely crystalline HfO₂ with an oxide layer of 50% Al and 50% Ca, at 3.6×10¹⁴ cations/cm²", "family": "thinner and thicker dipole layers between amorphous silica and largely crystalline hafnia", "design": {"dopant": "Al", "codopant": "Ca", "share": 50, "cations": 4}, "added_cations_1e14_per_cm2": {"Al": 1.81, "Ca": 1.81}, "method": "Learned potentials made this structure. NEP89 quenched the two films, and PET-MAD relaxed them, and then, with every mass set to 25 u, melted the middle of the stack at 5000 K, held it at 3200 K for 4.5 ps, cooled it to 1400 K in 9 ps and then to 100 K, and relaxed it. r²SCAN at 500 eV (PAW, Γ point, dipole correction) then relaxed it for up to 12 steps, towards 0.12 eV/Å. Atoms tagged 0 stayed where the potentials put them, and those tagged 2 moved as one body. The undoped stacks' and crystalline oxides' values were calculated beforehand in the DFT code, with the same PAW files. A threshold shift is the vacuum step of a blank, which is the same stack with a layer of HfO₂, less this stack's. The blank's layer has as many cations as this one. What HSE06 adds to the blank is taken from a blank with eight. No cell was tested for whether bonds still join the silica to the hafnia.", "check_against_measurements": "At this dose the method failed its check. With La, Al and Y, mean shifts from the blank were 0.165 V off, where predicting no shift gives 0.166, though the three came out in the measured order. From the stack with no layer, which wasn't the check's zero, they were 0.05 V off. The measured values were interpolated or scaled from other doses, and the other elements and quantities are unchecked at this one. Measured with Al alone, in other stacks: +40 mV for each 10¹⁴/cm² (Suarez-Segovia et al., IEEE Electron Device Letters), and +0.12 V for 0.56 nm of its oxide (Zheng et al., IEEE Transactions on Electron Devices, 2022). No measured shift was compared for Ca.", "limits": "There is no silicon channel, gate metal or fixed charge, and the layer was put at the interface by hand. The potentials have no explicit long-range electrostatics. PET-MAD's energies favour large dipoles more than r²SCAN's do, so it probably exaggerates differences between layers. The slab's free faces can set its gap. The melt's height is fixed by an assumed volume for each oxide, which the added thickness mostly repeats.", "note": "This is one small glass. Its step scatters from glass to glass by 0.6 to 1.2 V, depending on the layer, so only the mean of many is a prediction. A state's shares are as the DFT code divides it among the atoms, and another division would give other shares.", "zero_of_the_shifts": "The blank only adds HfO₂ to HfO₂, which should shift nothing, yet its vacuum step lies 0.21 ± 0.05 V from that of the stack with no layer, for an unknown cause. So the zero of these shifts is unsure by about that much, and those from the blank were mostly more negative than the measured ones.", "threshold_shift_of_all_cells_V": {"mean": -0.305, "standard_error": 0.076, "cells": 128, "mean_from_the_stack_with_no_layer": -0.091}, "r2SCAN": {"vacuum_step_hafnia_less_silica_eV": -1.095, "slab_gap_eV": 4.242, "highest_filled_state_shares": {"O": 0.94, "Si": 0.01, "Hf": 0.05, "Al": 0.0, "Ca": 0.0}, "lowest_empty_state_shares": {"O": 0.4, "Si": 0.0, "Hf": 0.6, "Al": 0.0, "Ca": 0.0}, "threshold_shift_V": -0.276, "largest_force_left_eV_per_angstrom": 0.114, "dopants": {"Al": {"effective_coordination_number": 3.93, "oxygen_bond_angstrom": 1.788, "share_of_its_oxygens_on_Si": 0.62, "share_of_its_oxygens_on_Hf": 0.38}, "Ca": {"effective_coordination_number": 3.83, "oxygen_bond_angstrom": 2.302, "share_of_its_oxygens_on_Si": 0.78, "share_of_its_oxygens_on_Hf": 0.22}}, "Si_O_Si_bridges": 40, "oxygens_on_one_Si": 15, "O_O_bonds": 0}, "structure_from_the_learned_potentials": {"cell_angstrom": [10.5, 10.5, 28.0], "elements": "O O O O O O O O O Si O O Si Si O Si Si Si O O O O O O O Si O O O O O Si O O O O O O O O O O Si Si Si O Si O O O Si O O O Si Si O O Si Si Si O Si O Si Si O O Si O Si Si O Hf O O O O O O O Hf Hf O O O Hf Hf O Hf O O O Hf Hf O Hf O O O Hf O O O O O O Hf O O O O Hf O O Hf O Hf Hf O O O O Hf O Hf O O O O O Hf O Hf Hf O Hf Hf O Hf O Hf O O Al O Ca O O Ca Al O O", "tags": "100100010010101110101101110110001101111000110010000000101110111110110000222121121221112121122211111112121211212221111122122112111222221221222122111111111", "positions_angstrom": [[2.718, 0.152, 13.064], [7.977, 2.748, 7.086], [0.426, 9.484, 7.669], [0.419, 9.77, 12.282], [2.584, 2.646, 5.959], [4.185, 0.449, 6.42], [9.515, 9.741, 5.482], [1.814, 5.702, 10.185], [2.039, 4.202, 7.985], [7.746, 1.691, 8.282], [8.629, 1.018, 13.171], [6.371, 1.012, 7.825], [2.64, 1.611, 9.677], [0.568, 9.525, 6.042], [7.504, 5.238, 15.042], [5.453, 5.554, 9.758], [1.678, 4.333, 11.119], [9.56, 9.828, 8.456], [3.719, 8.476, 10.45], [1.297, 8.131, 5.545], [8.618, 6.024, 10.366], [4.238, 1.55, 9.873], [8.597, 4.931, 5.845], [10.42, 7.432, 11.57], [7.261, 2.066, 9.802], [1.43, 0.592, 12.243], [0.085, 3.268, 6.457], [8.769, 5.999, 12.934], [5.938, 7.142, 9.642], [8.351, 9.051, 7.701], [9.152, 0.88, 8.286], [5.559, 10.349, 7.078], [4.799, 4.816, 13.852], [0.179, 4.696, 11.659], [2.138, 6.81, 7.721], [1.802, 0.6, 10.646], [9.704, 9.358, 9.959], [6.269, 0.416, 11.9], [2.851, 4.36, 12.222], [9.245, 4.48, 8.429], [2.243, 1.184, 8.111], [7.773, 6.522, 7.796], [9.654, 5.969, 11.613], [3.019, 7.591, 15.425], [9.147, 3.828, 6.92], [1.614, 5.299, 5.662], [4.492, 4.243, 12.392], [8.038, 7.598, 5.459], [1.598, 0.23, 5.709], [6.657, 4.666, 9.056], [1.607, 3.85, 6.467], [4.051, 5.562, 8.979], [10.165, 6.702, 6.825], [6.602, 9.758, 5.938], [7.52, 10.407, 12.789], [1.216, 6.734, 6.386], [1.94, 3.032, 10.206], [10.227, 5.36, 15.027], [4.903, 8.338, 9.499], [2.69, 1.112, 6.542], [8.855, 5.011, 14.222], [4.53, 8.193, 15.443], [9.776, 8.944, 11.499], [10.167, 7.138, 17.408], [9.72, 2.096, 13.711], [8.066, 5.465, 8.976], [5.191, 5.245, 11.293], [8.315, 9.136, 12.124], [8.619, 6.443, 6.423], [5.19, 9.317, 8.31], [2.451, 5.576, 8.733], [8.099, 9.102, 6.089], [5.572, 3.891, 20.723], [4.102, 7.392, 22.111], [2.807, 2.145, 22.486], [4.695, 4.046, 17.219], [5.249, 9.141, 22.536], [7.502, 5.663, 18.702], [5.118, 2.792, 12.094], [8.102, 3.893, 20.533], [7.161, 3.306, 16.759], [6.689, 5.641, 21.014], [1.438, 2.144, 21.011], [1.648, 2.23, 18.872], [9.961, 4.226, 17.601], [4.084, 9.225, 18.737], [1.439, 9.143, 21.008], [0.73, 5.525, 16.671], [0.0, 2.141, 22.537], [2.934, 0.325, 18.341], [2.312, 7.47, 14.04], [2.808, 9.146, 22.483], [2.806, 5.648, 22.485], [4.102, 0.391, 22.113], [8.179, 3.755, 18.351], [6.875, 9.061, 18.906], [3.049, 3.773, 18.365], [1.332, 0.497, 17.008], [1.847, 3.71, 16.726], [4.114, 1.997, 18.569], [5.389, 8.826, 17.202], [2.852, 7.393, 20.526], [1.573, 9.114, 18.91], [5.247, 5.641, 22.536], [4.776, 7.043, 17.874], [8.057, 5.644, 22.49], [6.854, 2.054, 18.917], [5.58, 1.912, 17.144], [0.322, 3.894, 20.724], [7.028, 0.243, 16.786], [0.323, 7.394, 20.723], [0.001, 9.143, 22.536], [9.353, 7.393, 22.116], [6.874, 9.877, 14.191], [9.354, 1.866, 18.255], [5.774, 4.348, 15.49], [9.402, 9.324, 18.471], [0.364, 9.18, 17.05], [4.101, 3.891, 22.114], [8.102, 0.393, 20.532], [9.547, 9.596, 15.669], [8.059, 2.145, 22.491], [8.104, 7.392, 20.532], [0.409, 2.304, 17.05], [1.939, 5.611, 18.802], [6.69, 2.143, 21.016], [2.261, 8.562, 16.581], [4.402, 0.229, 16.742], [5.363, 2.405, 15.186], [2.852, 0.394, 20.527], [5.574, 0.393, 20.724], [9.355, 0.392, 22.115], [0.324, 0.393, 20.72], [1.438, 5.645, 21.01], [2.945, 7.448, 18.393], [5.249, 2.142, 22.541], [6.69, 9.143, 21.013], [8.116, 0.344, 18.509], [5.576, 7.392, 20.723], [9.352, 3.892, 22.118], [8.058, 9.146, 22.489], [8.265, 7.507, 18.305], [2.85, 3.893, 20.53], [10.5, 5.643, 22.538], [5.775, 1.762, 10.783], [10.159, 1.985, 15.257], [2.263, 8.231, 12.1], [2.668, 6.262, 16.384], [7.328, 8.107, 16.584], [4.681, 0.568, 14.008], [7.832, 9.547, 15.62], [0.558, 1.872, 12.761], [8.983, 3.522, 13.568]]}, "structure_after_r2SCAN": {"cell_angstrom": [10.5, 10.5, 28.0], "elements": "O O O O O O O O O Si O O Si Si O Si Si Si O O O O O O O Si O O O O O Si O O O O O O O O O O Si Si Si O Si O O O Si O O O Si Si O O Si Si Si O Si O Si Si O O Si O Si Si O Hf O O O O O O O Hf Hf O O O Hf Hf O Hf O O O Hf Hf O Hf O O O Hf O O O O O O Hf O O O O Hf O O Hf O Hf Hf O O O O Hf O Hf O O O O O Hf O Hf Hf O Hf Hf O Hf O Hf O O Al O Ca O O Ca Al O O", "tags": "100100010010101110101101110110001101111000110010000000101110111110110000222121121221112121122211111112121211212221111122122112111222221221222122111111111", "positions_angstrom": [[2.69, -0.122, 13.008], [7.977, 2.748, 7.086], [0.426, 9.484, 7.669], [0.399, 9.58, 12.23], [2.584, 2.646, 5.959], [4.185, 0.449, 6.42], [9.515, 9.741, 5.482], [1.829, 5.649, 10.2], [2.039, 4.202, 7.985], [7.746, 1.691, 8.282], [8.608, 0.715, 13.101], [6.371, 1.012, 7.825], [2.654, 1.529, 9.682], [0.568, 9.525, 6.042], [7.466, 4.799, 15.032], [5.447, 5.537, 9.78], [1.698, 4.251, 11.103], [9.56, 9.828, 8.456], [3.674, 8.441, 10.414], [1.297, 8.131, 5.545], [8.581, 5.952, 10.402], [4.246, 1.427, 9.868], [8.597, 4.931, 5.845], [10.39, 7.265, 11.571], [7.265, 2.022, 9.813], [1.421, 0.386, 12.197], [0.085, 3.268, 6.457], [8.762, 5.75, 12.972], [5.92, 7.137, 9.681], [8.351, 9.051, 7.701], [9.152, 0.88, 8.286], [5.559, 10.349, 7.078], [4.788, 4.57, 13.896], [0.178, 4.558, 11.616], [2.138, 6.81, 7.721], [1.796, 0.507, 10.617], [9.708, 9.269, 9.929], [6.239, 0.231, 11.857], [2.863, 4.264, 12.21], [9.245, 4.48, 8.429], [2.243, 1.184, 8.111], [7.773, 6.522, 7.796], [9.627, 5.807, 11.636], [2.948, 7.09, 15.34], [9.147, 3.828, 6.92], [1.614, 5.299, 5.662], [4.504, 4.137, 12.381], [8.038, 7.598, 5.459], [1.598, 0.23, 5.709], [6.657, 4.666, 9.056], [1.607, 3.85, 6.467], [4.051, 5.562, 8.979], [10.165, 6.702, 6.825], [6.602, 9.758, 5.938], [7.471, 10.141, 12.73], [1.216, 6.734, 6.386], [1.974, 2.959, 10.186], [10.187, 4.919, 15.005], [4.888, 8.333, 9.498], [2.69, 1.112, 6.542], [8.812, 4.658, 14.184], [4.464, 7.683, 15.38], [9.751, 8.771, 11.445], [10.102, 6.6, 17.37], [9.682, 1.794, 13.655], [8.066, 5.465, 8.976], [5.172, 5.208, 11.316], [8.261, 8.897, 12.016], [8.619, 6.443, 6.423], [5.19, 9.317, 8.31], [2.451, 5.576, 8.733], [8.099, 9.102, 6.089], [5.515, 3.324, 20.67], [4.046, 6.824, 22.058], [2.75, 1.577, 22.433], [4.641, 3.52, 17.228], [5.192, 8.574, 22.483], [7.458, 5.119, 18.638], [5.149, 2.716, 12.024], [8.045, 3.325, 20.48], [7.1, 2.807, 16.71], [6.632, 5.074, 20.961], [1.381, 1.577, 20.958], [1.576, 1.67, 18.824], [9.912, 3.686, 17.572], [4.027, 8.692, 18.66], [1.382, 8.576, 20.955], [0.688, 4.986, 16.648], [-0.057, 1.574, 22.484], [2.863, -0.221, 18.274], [2.251, 7.076, 13.944], [2.751, 8.578, 22.43], [2.749, 5.08, 22.432], [4.045, -0.176, 22.06], [8.13, 3.207, 18.302], [6.811, 8.51, 18.842], [2.975, 3.214, 18.334], [1.244, -0.046, 16.956], [1.793, 3.165, 16.688], [4.043, 1.447, 18.525], [5.324, 8.325, 17.116], [2.795, 6.826, 20.473], [1.517, 8.558, 18.849], [5.19, 5.073, 22.483], [4.725, 6.521, 17.789], [8.0, 5.077, 22.437], [6.781, 1.504, 18.854], [5.503, 1.422, 17.097], [0.265, 3.326, 20.671], [6.944, -0.278, 16.729], [0.266, 6.826, 20.67], [-0.056, 8.576, 22.483], [9.296, 6.825, 22.063], [6.842, 9.54, 14.111], [9.271, 1.308, 18.176], [5.723, 3.921, 15.504], [9.337, 8.791, 18.412], [0.286, 8.638, 16.99], [4.044, 3.323, 22.061], [8.046, -0.175, 20.478], [9.478, 9.09, 15.609], [8.002, 1.577, 22.438], [8.047, 6.824, 20.479], [0.341, 1.766, 17.005], [1.89, 5.064, 18.732], [6.633, 1.576, 20.963], [2.198, 8.029, 16.528], [4.329, -0.268, 16.662], [5.282, 1.996, 15.14], [2.795, -0.174, 20.474], [5.517, -0.174, 20.671], [9.298, -0.176, 22.062], [0.267, -0.175, 20.667], [1.381, 5.077, 20.957], [2.9, 6.911, 18.334], [5.192, 1.574, 22.488], [6.633, 8.575, 20.96], [8.033, -0.209, 18.457], [5.519, 6.824, 20.67], [9.295, 3.325, 22.064], [8.001, 8.578, 22.436], [8.197, 6.97, 18.225], [2.793, 3.326, 20.476], [10.443, 5.076, 22.485], [5.785, 1.645, 10.774], [10.066, 1.612, 15.204], [2.234, 8.007, 12.066], [2.596, 5.738, 16.261], [7.27, 7.614, 16.498], [4.643, 0.183, 13.974], [7.764, 9.074, 15.539], [0.548, 1.644, 12.749], [8.943, 3.21, 13.455]]}, "run_times": ["melt and quench of 2 cells with the learned potential PET-MAD, 64 runs (153 atoms): 3,004 to 7,152 s each on 4 vCPUs (AMD EPYC).", "r²SCAN relaxation, 128 runs (153 atoms): 80 to 699 s each on 16 vCPUs (AMD EPYC, Intel Xeon).", "HSE06 single point, 4 runs (153 atoms): 375 to 753 s each on 16 vCPUs (AMD EPYC, Intel Xeon)."]}